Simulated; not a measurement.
{"formula": "CsCl", "space_group": "Pm-3m", "property": "the thermal expansion, the Grüneisen parameter, and the volume and bulk modulus when warm", "method": {"name": "quasi-harmonic phonons, starting from the crystal as relaxed in r²SCAN+rVV10", "program": "The DFT code; the learned potential PET-OMAD; the learned potential PET-MAD; the learned potential PET-OMat", "settings": {"functional": "PBEsol", "axes": false}, "run_in": "PBEsol", "by_quantity": ["bulk modulus: PBEsol, Reuss's bound at 300 K, on the crystal relaxed again in that", "Grüneisen parameter, linear thermal expansion: PBEsol, quasi-harmonic to first order, at 300 K, on the crystal relaxed again in that", "heat capacity: PBEsol, quasi-harmonic to first order, at constant pressure, with the electrons' part, if any, at 300 K, on the crystal relaxed again in that"], "in_general": "Phonons at a few wavevectors are calculated with the crystal pulled and pushed, after relaxing it in the chosen functional. Grüneisen's relation gives the expansion, at the volume of 0 K. Further anharmonicity and magnetic disorder are left out. For 50 simple crystals at 300 K, PBEsol and r²SCAN were typically 5–10% off measurement, and one time in ten a quarter off (Adachi, 2009; Corruccini and Gniewek, 1961; others). The DFT code gives the forces and stresses. Our own scripts take the compliance and the phonons by finite differences, and sum over the modes. Learned potentials, on structures that they relaxed, usually guide the choice of wavevectors and swelling.", "caveats": ["Learned potentials only chose its wavevectors and screened its stability.", "Here the full approximation takes each frequency as a straight line in the strain. In our test on seven cubic crystals, a fifth to a third of its rise over the first-order value came from that simplification.", "This first-order formula was chosen here over the full quasi-harmonic one because it matched measured expansions better, and this crystal may have been among those compared."]}, "caution": "Some of these results are doubtful; see the notes after them.", "values": {"mean_linear_thermal_expansion_at_300_K_by_PBEsol_in_10⁻⁶/K": 52.0, "mean_linear_thermal_expansion_from_300_to_1000_K_by_PBEsol_in_10⁻⁶/K": null, "mean_Grüneisen_parameter_at_300_K_by_PBEsol": 2.31, "thermal_pressure_coefficient_at_300_K_by_PBEsol_in_MPa/K": 2.78, "Reuss_bulk_modulus_at_300_K_by_PBEsol_in_GPa": "14.6 (and 18.5 at 0 K without vibrations)", "heat_capacity_at_constant_pressure_at_300_K_by_PBEsol_in_J/(K·mol_of_atoms)": 27.3, "volume_at_300_K_with_vibrations_by_PBEsol_in_Å³_per_atom": "35.31 (and 33.66 without them)", "mean_linear_thermal_expansion_at_300_K_in_the_full_quasi-harmonic_approximation_by_PBEsol_in_10⁻⁶/K": null, "share_of_the_positive_part_of_the_expansion_at_300_K_that_modes_with_a_negative_Grüneisen_parameter_cancel_by_PBEsol_in_%": 0}, "structure": {"cell": {"a": 4.085}, "sites": [["Cs", "1a", 0, 0, 0], ["Cl", "1b", 0.5, 0.5, 0.5]], "relaxed_in": "r²SCAN+rVV10", "starting_structure": "a measured one from the Crystallography Open Database"}, "notes_on_the_results": {"notes": ["Thermal expansion, quasi-harmonic to first order, in the DFT code with PBEsol, after relaxing the crystal again in that method, to 33.66 Å³ per atom. The phonons are frozen waves at 6 special wavevectors, in supercells of up to 12 atoms, with the crystal pulled and pushed by up to 0.8%. The wavevectors were chosen by the learned potentials PET-OMAD and PET-MAD, which give 54.2 and 31.4 × 10⁻⁶/K for the mean coefficient, on structures that the potentials relaxed and DFT didn't. In our tests such a set typically missed a denser one's mean coefficient by 1%, and one time in ten by 4%.", "At 300 K the mean linear coefficient is 52.0 × 10⁻⁶/K. The mean coefficient is 47.0 at 100 K and 51.2 at 200 K. By 400 K its mean length has changed by over 1.7%, beyond which this first-order theory isn't trusted. At face value, and if the crystal stays solid, it gives 52.3 at 400 K, 52.5 at 500 K, 52.6 at 700 K, 52.6 at 1000 K, 52.7 at 1300 K and an average of 52.5 from 300 to 1000 K, which isn't counted as a result. The modes and the stiffness are kept as at 0 K, so a real crystal's coefficient usually rises further when hot.", "At 300 K the coefficient is the mean Grüneisen parameter, 2.31, times the heat capacity, 1.20 J/(K cm³), over three times the bulk modulus, 17.8 GPa by Reuss's bound, all at the volume that zero-point motion gives at 0 K. The first two multiply to the thermal pressure coefficient, by which the pressure rises at fixed volume: 2.78 MPa/K. The full quasi-harmonic approximation, which lets the crystal soften as it swells, gives 99.5 × 10⁻⁶/K, which differs by over 15%, and so isn't counted as a result. In our test on alkali halides it was, in PBEsol, 30 to 60% above measurement, and in r²SCAN 10 to 25%, while the first-order value was within 10% in both. Here the full approximation takes each frequency as a straight line in the strain. In our test on seven cubic crystals, a fifth to a third of its rise over the first-order value came from that simplification.", "The lower half of the modes, at 50 cm⁻¹ on average and with 95% of their kinetic energy on Cs, have a Grüneisen parameter of 2.15, and add 24.5 × 10⁻⁶/K to the mean coefficient. For the upper half (108 cm⁻¹, 95% on Cl) those are 2.47 and 27.6. In our test, a finer set of wavevectors typically moved such a parameter by under 0.1, but by up to 0.4, and a frequency by up to 6%. No mode at these wavevectors has a negative Grüneisen parameter.", "Zero-point motion changes the static crystal's volume by +0.86%, and warming to 300 K by a further +4.01%, which makes 35.31 Å³ per atom. That takes the bulk modulus from the static crystal's 18.5 GPa to 14.6. The heat capacity at 300 K is 24.6 J/(K·mol of atoms) at constant volume, and 27.3 at constant pressure.", "The calculated modes' frequencies follow, in cm⁻¹ at the volume of 0 K, with each one's Grüneisen parameter under an even pressure in brackets. At q = (1/6, 1/6, 0), which stands for 14.8% of the zone: 24 (3.84), 33 (0.38), 48 (2.46), 89 (3.33), 97 (3.03), 144 (1.34). At q = (1/2, 1/6, 0), which stands for 14.8% of the zone: 36 (4.01), 46 (2.74), 76 (1.16), 85 (3.36), 95 (2.95), 137 (1.48). At M, which stands for 3.7% of the zone: 32 (4.64), 2 × 60 (0.80), 79 (3.72), 2 × 113 (2.31). At q = (1/3, 1/6, 1/6), which stands for 29.6% of the zone: 42 (2.57), 43 (2.06), 66 (1.81), 96 (2.87), 96 (2.85), 131 (1.50). At q = (1/2, 1/3, 1/6), which stands for 29.6% of the zone: 43 (3.05), 57 (1.63), 64 (1.13), 92 (2.93), 108 (2.40), 119 (1.96). At q = (1/2, 1/2, 1/3), which stands for 7.4% of the zone: 55 (2.26), 2 × 60 (1.77), 110 (2.25), 2 × 116 (2.12). Here q is in the reciprocal axes of the conventional cell.", "In DFT the crystal is stable at the wavevectors that were calculated, near the volume that zero-point motion gives it, and hasn't been tested elsewhere. It is stable throughout the zone in the learned potentials PET-OMAD, PET-MAD and PET-OMat, on structures that the potentials relaxed and DFT didn't. Left out are defects, melting and other changes of phase, and any anharmonicity beyond the modes' shift with strain."], "on_the_method": {"caveats": ["The wavevectors were chosen by the learned potentials PET-OMAD and PET-MAD, which give 54.2 and 31.4 × 10⁻⁶/K for the mean coefficient, on structures that the potentials relaxed and DFT didn't. In our tests such a set typically missed a denser one's mean coefficient by 1%, and one time in ten by 4%.", "The full quasi-harmonic approximation, which lets the crystal soften as it swells and here, as a simplification, takes each frequency as a straight line in the strain, gives 99.5 × 10⁻⁶/K, which differs by over 15%, and so isn't counted as a result. In our test on alkali halides it was, in PBEsol, 30 to 60% above measurement, and in r²SCAN 10 to 25%, while the first-order value was within 10% in both.", "For the upper half (108 cm⁻¹, 95% on Cl) those are 2.47 and 27.6. In our test, a finer set of wavevectors typically moved such a parameter by under 0.1, but by up to 0.4, and a frequency by up to 6%."]}}, "run_times": {"this_calculation": ["PBEsol single point, 24 runs: from 1 s (2 atoms, 128 k-points) to 23 s (12 atoms, 24 k-points) on 4 vCPUs, summing to 2.6 min.", "PBEsol relaxation (2 atoms, 128 k-points, 4 steps): 4 s on 4 vCPUs (Intel Xeon).", "The learned potential PET-OMAD, relaxation, and quasi-harmonic phonons in supercells (2-atom unit cell): 27 s on 4 vCPUs (AMD EPYC).", "The learned potential PET-MAD, relaxation, and quasi-harmonic phonons in supercells (2-atom unit cell): 35 s on 4 vCPUs (AMD EPYC).", "The learned potential PET-OMat, relaxation, and quasi-harmonic phonons in supercells (2-atom unit cell): 26 s on 4 vCPUs (AMD EPYC).", "Together these used 16 vCPU-minutes."]}}